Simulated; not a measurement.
{"series": "Ions by the loss of X from Hf(NH2)X2, in the gas", "what_changes": "the ligand X", "about": "These values are gathered from the members' own records, and the series may have further members that aren't given here. A pair of members is compared in the methods that have both. The methods disagree on it if two put it in opposite orders, each by more than any stated margin, and it's otherwise too close to tell if one is within that margin. Signs are counted likewise. A percentage is null where the mean size is within the margin. Agreement between methods doesn't show that they're right.", "quantities": [{"quantity": "the threshold at 0 K of dissociative attachment, with the electron on what is lost, in eV", "methods_and_checks": ["A threshold is the least energy that an electron has to bring for the parts at rest, with no barrier or resonance calculated, and a negative one means that the step gives out energy. Single points in PySCF, in a triple-zeta basis with diffuse functions (quadruple zeta for CCSD(T)), on ωB97X-D3(BJ) structures, with a shared spin–orbit shift and, unless the value is vertical, zero-point energy. A member may never have been made. Each ion has the lowest form that any start reached. Other isomers weren't searched for, and may lie lower. Thresholds of attachment aren't checked against measurements."], "members": [{"member": "e⁻ + HfCp2(NH2) → HfCp(NH2) + Cp⁻ (X = Cp)", "note": "In ωB97M-V, HfCp(NH2) is a mixture of spins (⟨S²⟩ is 0.29, against 0.00 for a pure singlet), and no energy is corrected for that.", "ωB97M-V": 2.84, "PBE0-D3(BJ)": 2.93, "r²SCAN-D4": 2.97, "B2GP-PLYP-D3(BJ)": 3.02}, {"member": "e⁻ + HfF2(NH2) → HfF(NH2) + F⁻ (X = F)", "ωB97M-V": 3.31, "PBE0-D3(BJ)": 3.56, "r²SCAN-D4": 3.74, "B2GP-PLYP-D3(BJ)": 3.38, "CCSD(T)": 3.26}, {"member": "e⁻ + HfCl2(NH2) → HfCl(NH2) + Cl⁻ (X = Cl)", "ωB97M-V": 1.55, "PBE0-D3(BJ)": 1.78, "r²SCAN-D4": 1.93, "B2GP-PLYP-D3(BJ)": 1.71, "CCSD(T)": 1.54}, {"member": "e⁻ + Hf(NH2)(NMe2)2 → Hf(NH2)(NMe2) + NMe2⁻ (X = NMe2, dimethylamido)", "ωB97M-V": 3.22, "PBE0-D3(BJ)": 3.41, "r²SCAN-D4": 3.64, "B2GP-PLYP-D3(BJ)": 3.36}], "agreement": {"margin": 0.05, "all methods": {"on_each_member's_sign": {"agree": 4, "disagree": 0}, "on_each_pair's_order": {"agree": 5, "disagree": 0, "too_close_to_tell": 1}}, "PBE0-D3(BJ) against ωB97M-V": {"on_each_member's_sign": {"agree": 4, "disagree": 0}, "on_each_pair's_order": {"agree": 6, "disagree": 0}, "mean_difference": 0.19, "mean_absolute_difference_as_percent_of_the_mean_size": 7.0, "mean_absolute_difference_in_changes_between_members_as_percent_of_their_mean_size": 9.2}, "r²SCAN-D4 against ωB97M-V": {"on_each_member's_sign": {"agree": 4, "disagree": 0}, "on_each_pair's_order": {"agree": 6, "disagree": 0}, "mean_difference": 0.34, "mean_absolute_difference_as_percent_of_the_mean_size": 12.5, "mean_absolute_difference_in_changes_between_members_as_percent_of_their_mean_size": 16.6}, "B2GP-PLYP-D3(BJ) against ωB97M-V": {"on_each_member's_sign": {"agree": 4, "disagree": 0}, "on_each_pair's_order": {"agree": 5, "disagree": 0, "too_close_to_tell": 1}, "mean_difference": 0.137, "mean_absolute_difference_as_percent_of_the_mean_size": 5.0, "mean_absolute_difference_in_changes_between_members_as_percent_of_their_mean_size": 6.2}, "CCSD(T) against ωB97M-V": {"on_each_member's_sign": {"agree": 2, "disagree": 0}, "on_each_pair's_order": {"agree": 1, "disagree": 0}, "mean_difference": -0.03, "mean_absolute_difference_as_percent_of_the_mean_size": 1.2, "mean_absolute_difference_in_changes_between_members_as_percent_of_their_mean_size": 2.3}}}, {"quantity": "the threshold at 0 K of dissociative ionisation, in eV", "methods_and_checks": ["A threshold is the least energy that an electron has to bring for the parts at rest, with no barrier or resonance calculated, and a negative one means that the step gives out energy. Single points in PySCF, in a triple-zeta basis with diffuse functions (quadruple zeta for CCSD(T)), on ωB97X-D3(BJ) structures, with a shared spin–orbit shift and, unless the value is vertical, zero-point energy. A member may never have been made. Each ion has the lowest form that any start reached. Other isomers weren't searched for, and may lie lower. The check that follows covers only the members that are marked as within it. On 16 measured thresholds of dissociative ionisation (of halomethanes, three hydrides and three carbonyls), ωB97M-V is off by a mean of 0.25 eV (2.1%), which passes the limit of 3% that was set beforehand, as do its trends."], "members": [{"member": "e⁻ + HfCp2(NH2) → HfCp(NH2)⁺ + Cp + 2 e⁻ (X = Cp)", "ωB97M-V": 10.63, "PBE0-D3(BJ)": 10.5, "r²SCAN-D4": 10.5, "B2GP-PLYP-D3(BJ)": 10.75}, {"member": "e⁻ + HfF2(NH2) → HfF(NH2)⁺ + F + 2 e⁻ (X = F)", "ωB97M-V": 13.64, "PBE0-D3(BJ)": 13.51, "r²SCAN-D4": 13.7, "B2GP-PLYP-D3(BJ)": 13.63, "CCSD(T)": 13.7}, {"member": "e⁻ + HfCl2(NH2) → HfCl(NH2)⁺ + Cl + 2 e⁻ (X = Cl)", "ωB97M-V": 12.13, "PBE0-D3(BJ)": 12.05, "r²SCAN-D4": 12.19, "B2GP-PLYP-D3(BJ)": 12.08, "CCSD(T)": 12.14}, {"member": "e⁻ + Hf(NH2)(NMe2)2 → Hf(NH2)(NMe2)⁺ + NMe2 + 2 e⁻ (X = NMe2, dimethylamido)", "ωB97M-V": 9.8, "PBE0-D3(BJ)": 9.67, "r²SCAN-D4": 9.69, "B2GP-PLYP-D3(BJ)": 9.8}], "agreement": {"margin": 0.05, "all methods": {"on_each_member's_sign": {"agree": 4, "disagree": 0}, "on_each_pair's_order": {"agree": 6, "disagree": 0}}, "PBE0-D3(BJ) against ωB97M-V": {"on_each_member's_sign": {"agree": 4, "disagree": 0}, "on_each_pair's_order": {"agree": 6, "disagree": 0}, "mean_difference": -0.118, "mean_absolute_difference_as_percent_of_the_mean_size": 1.0, "mean_absolute_difference_in_changes_between_members_as_percent_of_their_mean_size": 1.2}, "r²SCAN-D4 against ωB97M-V": {"on_each_member's_sign": {"agree": 4, "disagree": 0}, "on_each_pair's_order": {"agree": 6, "disagree": 0}, "mean_difference": -0.03, "mean_absolute_difference_as_percent_of_the_mean_size": 0.8, "mean_absolute_difference_in_changes_between_members_as_percent_of_their_mean_size": 5.7}, "B2GP-PLYP-D3(BJ) against ωB97M-V": {"on_each_member's_sign": {"agree": 4, "disagree": 0}, "on_each_pair's_order": {"agree": 6, "disagree": 0}, "mean_difference": 0.015, "mean_absolute_difference_as_percent_of_the_mean_size": 0.4, "mean_absolute_difference_in_changes_between_members_as_percent_of_their_mean_size": 4.0}, "CCSD(T) against ωB97M-V": {"on_each_member's_sign": {"agree": 2, "disagree": 0}, "on_each_pair's_order": {"agree": 1, "disagree": 0}, "mean_difference": 0.035, "mean_absolute_difference_as_percent_of_the_mean_size": 0.3, "mean_absolute_difference_in_changes_between_members_as_percent_of_their_mean_size": 3.3}}}, {"quantity": "the threshold at 0 K of dissociative attachment, with the electron on what remains, in eV", "methods_and_checks": ["A threshold is the least energy that an electron has to bring for the parts at rest, with no barrier or resonance calculated, and a negative one means that the step gives out energy. Single points in PySCF, in a triple-zeta basis with diffuse functions (quadruple zeta for CCSD(T)), on ωB97X-D3(BJ) structures, with a shared spin–orbit shift and, unless the value is vertical, zero-point energy. A member may never have been made. Each ion has the lowest form that any start reached. Other isomers weren't searched for, and may lie lower. Thresholds of attachment aren't checked against measurements."], "members": [{"member": "e⁻ + HfCp2(NH2) → HfCp(NH2)⁻ + Cp (X = Cp)", "note": "In the reference determinant of B2GP-PLYP-D3(BJ), HfCp(NH2)⁻ is a mixture of spins (⟨S²⟩ is 1.03, against 0.75 for a pure doublet), which makes B2GP-PLYP-D3(BJ) less sure.", "ωB97M-V": 4.41, "PBE0-D3(BJ)": 4.36, "r²SCAN-D4": 4.31, "B2GP-PLYP-D3(BJ)": 4.58}, {"member": "e⁻ + HfF2(NH2) → HfF(NH2)⁻ + F (X = F)", "ωB97M-V": 6.3, "PBE0-D3(BJ)": 6.29, "r²SCAN-D4": 6.55, "B2GP-PLYP-D3(BJ)": 6.35, "CCSD(T)": 6.24}, {"member": "e⁻ + HfCl2(NH2) → HfCl(NH2)⁻ + Cl (X = Cl)", "ωB97M-V": 4.49, "PBE0-D3(BJ)": 4.6, "r²SCAN-D4": 4.8, "B2GP-PLYP-D3(BJ)": 4.52, "CCSD(T)": 4.39}, {"member": "e⁻ + Hf(NH2)(NMe2)2 → Hf(NH2)(NMe2)⁻ + NMe2 (X = NMe2, dimethylamido)", "ωB97M-V": 3.68, "PBE0-D3(BJ)": 3.64, "r²SCAN-D4": 3.66, "B2GP-PLYP-D3(BJ)": 3.8}], "agreement": {"margin": 0.05, "all methods": {"on_each_member's_sign": {"agree": 4, "disagree": 0}, "on_each_pair's_order": {"agree": 5, "disagree": 1}}, "PBE0-D3(BJ) against ωB97M-V": {"on_each_member's_sign": {"agree": 4, "disagree": 0}, "on_each_pair's_order": {"agree": 6, "disagree": 0}, "mean_difference": 0.0025, "mean_absolute_difference_as_percent_of_the_mean_size": 1.1, "mean_absolute_difference_in_changes_between_members_as_percent_of_their_mean_size": 6.4}, "r²SCAN-D4 against ωB97M-V": {"on_each_member's_sign": {"agree": 4, "disagree": 0}, "on_each_pair's_order": {"agree": 6, "disagree": 0}, "mean_difference": 0.11, "mean_absolute_difference_as_percent_of_the_mean_size": 3.6, "mean_absolute_difference_in_changes_between_members_as_percent_of_their_mean_size": 18.9}, "B2GP-PLYP-D3(BJ) against ωB97M-V": {"on_each_member's_sign": {"agree": 4, "disagree": 0}, "on_each_pair's_order": {"agree": 5, "disagree": 1}, "mean_difference": 0.0925, "mean_absolute_difference_as_percent_of_the_mean_size": 2.0, "mean_absolute_difference_in_changes_between_members_as_percent_of_their_mean_size": 6.2}, "CCSD(T) against ωB97M-V": {"on_each_member's_sign": {"agree": 2, "disagree": 0}, "on_each_pair's_order": {"agree": 1, "disagree": 0}, "mean_difference": -0.08, "mean_absolute_difference_as_percent_of_the_mean_size": 1.5, "mean_absolute_difference_in_changes_between_members_as_percent_of_their_mean_size": 2.2}}}]}